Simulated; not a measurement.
{"formula": "MgHf2Zn2", "space_group": "P4/mbm", "property": "electric field gradients and quadrupole couplings", "method": {"name": "r²SCAN", "program": "dft", "known_error": "In our tests on 74 crystals, 83 quadrupole couplings of various elements lay typically 10% from the measured ones, and within 25% four times in five, though small ones can be far off."}, "notes": ["The gradients are for atoms at rest. Vzz is the tensor's principal value of largest size. A coupling is the size of eQVzz/h, for the isotope's tabulated quadrupole moment Q (Stone, IAEA, INDC(NDS)-0833, 2021).", "Spin–orbit coupling is left out, which can move the gradients at and beside Hf. In our tests it moved some heavy elements' by next to nothing, and Bi's in Bi₂Se₃ by over half."], "caution": "Some of these results are doubtful; see the notes after them.", "values": {"sites": {"Mg": {"Vzz_1e21_V_per_m2": 0.65, "asymmetry": 0.0, "isotope": "25Mg", "quadrupole_coupling_size_MHz": 3.12, "highest_NQR_line_MHz": 0.937}, "Hf": {"Vzz_1e21_V_per_m2": 20.2, "asymmetry": 0.16, "isotope": "177Hf", "quadrupole_coupling_size_MHz": 1645, "highest_NQR_line_MHz": 352}, "Zn": {"Vzz_1e21_V_per_m2": -2.18, "asymmetry": 0.1, "Vzz_axis": "at right angles to c (towards a neighbouring Zn)", "isotope": "67Zn", "quadrupole_coupling_size_MHz": 6.42, "highest_NQR_line_MHz": 1.92}}}, "structure": {"cell": {"a": 7.269, "c": 3.505}, "sites": [["Mg", "2a", 0, 0, 0], ["Hf", "4h", 0.1727, 0.6727, 0.5], ["Zn", "4g", 0.375, 0.875, 0]], "relaxed_in": "r²SCAN", "starting_structure": "a calculated one from the Alexandria database"}, "ground_state": {"method": "r²SCAN", "program": "dft", "energy_above_hull_meV_per_atom": 58, "magnetic_order": "none"}, "notes_on_the_results": {"notes": ["Among the atoms of Zn, Vzz lies along 2 different directions.", "At Mg and Hf, a coarser mesh of k-points may change the gradient by up to a quarter, or by 0.04 × 10²¹ V/m² where it is small.", "The remaining notes are on the crystal's structure and ground state.", "Started from a learned potential's guess instead, DFT relaxes the crystal into another form, with space group P4/mbm and 18.50 Å³ per atom, which is 13 meV per atom lower, and which the energy above the hull doesn't count."]}, "run_times": {"this_property": ["r²SCAN single point with electric field gradients (10 atoms, 2,048 k-points): 18 s on 16 vCPUs (Intel Xeon).", "r²SCAN single point with electric field gradients (10 atoms, 1,000 k-points): 35 s on 4 vCPUs (Intel Xeon).", "Together these used 7.1 vCPU-minutes."]}}